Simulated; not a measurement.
{"formula": "BaLaPd2Zn2", "space_group": "P-3m1", "property": "plasma frequency and Fermi velocity", "method": {"name": "r²SCAN", "program": "The DFT code and BoltzTraP2 26.3.1", "known_error": "In our tests on 28 metals, its plasma frequencies missed the measured ones by 13% in the median and were mostly too high, most of all in the magnets Fe and FeSn, at 1.7 and 2.6 times the measured."}, "notes": ["BoltzTraP2 interpolated the bands from 1255 irreducible k-points. The sums over the Fermi surface are at 300 K, without spin–orbit coupling. The plasma frequency is Drude's, unscreened. All electrons are taken to have one mean free path λ, which isn't calculated. Correlations that make electrons heavier are left out."], "values": {"plasma_frequency_eV": 3.91, "rms_fermi_velocity_1e5_m_per_s": 4.24, "resistivity_times_mean_free_path_1e-16_ohm_m2": 16.2, "lowest_plasma_frequency_eV": 2.48, "highest_plasma_frequency_eV": 4.45, "resistivity_times_mean_free_path_along_best_axis_1e-16_ohm_m2": 13.4, "resistivity_times_mean_free_path_along_worst_axis_1e-16_ohm_m2": 27.3}, "structure": {"cell": {"a": 4.504, "c": 8.404}, "sites": [["Ba", "1a", 0, 0, 0], ["La", "1b", 0, 0, 0.5], ["Pd", "2d", "1/3", "2/3", 0.2909], ["Zn", "2d", "1/3", "2/3", 0.7236]], "relaxed_in": "r²SCAN", "starting_structure": "a calculated one from the Alexandria database"}, "ground_state": {"method": "r²SCAN", "program": "dft", "energy_above_hull_meV_per_atom": 6, "magnetic_order": "none"}, "notes_on_the_results": {"notes": ["The plasma frequency is 4.45 eV in the ab plane and 2.48 along c, with a root mean square of 3.91. On their own k-mesh, these sums have 0.80 states per eV and atom at the Fermi level.", "The resistivity times λ is 13.4 × 10⁻¹⁶ Ω m² in the ab plane and 27.3 along c, with a harmonic mean of 16.2."]}, "run_times": {"this_property": ["r²SCAN single point with band energies, 2 runs (6 atoms, 375 k-points): 15 s (bands at 69 k-points) and 20 s (bands at 192 k-points) on 4 vCPUs (AMD EPYC).", "r²SCAN single point with band energies, 5 runs (6 atoms, 375 k-points): from 10 s (bands at 429 k-points) to 24 s (bands at 1,255 k-points) on 16 vCPUs (AMD EPYC), summing to 70 s.", "BoltzTraP2, band interpolation and Boltzmann transport, 4 runs (6 atoms, 5 bands): from 8 s (192 irreducible k-points) to 12 s (1,255 irreducible k-points) on 4 vCPUs (AMD EPYC), summing to 40 s.", "Together these used 24 vCPU-minutes."]}}